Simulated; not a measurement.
{"formula": "Cr", "space_group": "Im-3m", "property": "the elastic constants, and the bulk, shear and Young's moduli", "method": {"name": "small strains, starting from the crystal as relaxed in r²SCAN", "program": "VASP 6.6.1", "run_in": "r²SCAN", "as_run": ["VASP strained the relaxed crystal, in r²SCAN."], "in_general": "The cell is strained slightly along each independent direction, its atoms are relaxed, and the elastic constants are read from the stresses, in the ground state's own method and magnetic order. The moduli are Hill's means for a dense polycrystal at 0 K. They say how a perfect crystal gives at first, and nothing of when it yields or breaks. Our DFT code, VASP or ABINIT gives the forces and stresses, and our own scripts fit the constants to them. Outside our DFT code they also relax the atoms, and they correct VASP's stress for its cutoff."}, "notes": ["VASP strained the relaxed crystal, in r²SCAN."], "values": {"bulk_modulus_in_GPa": 106, "shear_modulus_in_GPa": 122, "Young's_modulus_in_GPa": 265}, "structure": {"cell": {"a": 2.963}, "sites": [["Cr", "2a", 0, 0, 0]], "relaxed_in": "r²SCAN", "starting_structure": "a measured one from the Crystallography Open Database"}, "notes_on_the_results": {"notes": ["Elastic constants in GPa (atoms relaxed under strains of about 2%): C₁₁ = 304, C₁₂ = 6.6, C₄₄ = 107.", "A polycrystal, by Hill's mean: bulk modulus 106 GPa, shear modulus 122 GPa, Young's modulus 265 GPa, Poisson's ratio 0.08."]}, "run_times": {"this_calculation": ["The learned potential PET-OMat, finite-difference Hessian to precondition DFT's relaxation, 3 runs (2 atoms): 1 s each on 4 vCPUs (AMD EPYC), summing to 3 s.", "VASP, r²SCAN relaxation in a fixed cell for the elastic constants, 2 runs (2 atoms, 28×28×28 k-mesh, spin-polarised, 1 step): 9.6 to 9.8 min each on 32 vCPUs (AMD EPYC).", "VASP, r²SCAN relaxation in a fixed cell for the elastic constants (2 atoms, 28×28×28 k-mesh, spin-polarised, 1 step): 2.4 min on 16 vCPUs (AMD EPYC).", "Together these used 11 vCPU-hours."]}}